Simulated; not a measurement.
{"film": "amorphous As₂Se₃", "guest": "Hf", "method": "Plane-wave PAW DFT in our DFT code, at Γ, in fixed periodic cells with one added atom of the guest. Many starts were proposed by a learned potential, and r²SCAN found every structure here, with a cutoff of 330 eV, coarse grids and a held total spin. Energies are single points at those structures, with a free spin and the program's search for lower electronic states, in r²SCAN, r²SCAN+rVV10 and PBEsol at 570 eV, and in HSE06 and DD-PBE0 at 510 eV. (The cutoffs are smooth, and the program's warnings quote their upper ends, 10% higher.) Another method may prefer another site, spin or path than r²SCAN's. DD-PBE0 is PBE0 with 1/ε∞ of exact exchange, here 0.13. A full shell with a wide gap was tested for a magnetic state only in r²SCAN. There is no spin–orbit coupling, and no thermal or zero-point term. A cell's highest filled and lowest empty Kohn–Sham levels are given where they lie at the guest, shifted for its images, which can put them outside the gap.", "cells": "The film is modelled by 6 periodic cells, with no surface, which were chosen from 10 for a low energy and a wide gap. First a learned NEP potential quenched them from the melt at a median rate of about 0.5 K/ps under 0.3 GPa, and the learned PET-MAD-S 1.6 annealed those. r²SCAN, in an earlier build of our DFT code, then aged each by keeping whichever of over 100 local disturbances lowered it, and r²SCAN+rVV10 relaxed it to zero stress. This record uses 2 of them.", "check_against_measurements": "We found no measured energy of solution or charge level to check these against. The charges missed their comparison: cells with Cu, Ag or Au are stablest at −1 at mid-gap, while tracers of all three drift as about +1 in the real glass. In HSE06, +1 lies under 0.1 eV higher (4% of the gap or less). The guest's Bader charge is nearly the same at both, so the glass holds the two further electrons. Ten ions' bonds in silica, two silicate glasses and As₂Se₃ were a mean of 3.7% from those in X-ray absorption, and mostly too long, which missed our mark of 3%. The measured ions have compensating charges nearby, which these lack, and six are in a glass of another composition.", "known_errors": "Cells scatter by a median 0.14 eV, and in 10 trials another seed's first search moved the stablest energy by a mean of 0.15 eV (each about 6% of a typical one), and at worst by 0.65 eV. In cells four times as large, 9 energies at charge +1 moved by a mean of 0.02 eV (about 1%), 16 at +2 by 0.10 eV (2%), and 10 at higher charges by 0.25 eV (5%), and at worst by 0.53 eV. About a tenth of charged sites have a potential that is centred away from the guest, and can be further off. VASP's r²SCAN, at the same structures, differed from 21 energies of solution by a mean of 0.04 eV (1.5%). A search twice as hard found a site over 0.1 eV lower for 16 of 81 charges, and ended that much higher for 3. Real films have rarer and deeper sites, and other defects, than a few small cells do, and their density may differ.", "film_alone": {"atoms_in_a_cell": {"As": 42, "Se": 63}, "density_g_per_cm3": 4.47, "r²SCAN_permittivity_at_Γ_as_a_median_of_three_cells": {"static": 10.57, "optical": 7.47}, "gap_at_Γ_eV": {"r²SCAN": 1.52, "r²SCAN+rVV10": 1.5, "PBEsol": 1.23, "HSE06": 2.0, "DD-PBE0": 2.0}, "flaws_summed_over_these_cells": {"As with 4 bonds": 1, "Se with 3 bonds": 2, "Se with 1 bonds": 1}}, "definitions": "An energy of solution is that of moving one atom from its own crystal (hcp Hf, relaxed in each semilocal method on a dense mesh), or from the vacuum, to the lowest site found in a cell. Any electrons go to or from the middle of that method's gap. A real contact sets another Fermi level, and each eV higher adds the charge × 1 eV, so a negative energy needn't mean that the metal dissolves. A charge is the whole cell's, and needn't be the guest's oxidation state. Its images are corrected by Kumagai and Oba's scheme. Charges from 0 to +4 were tried. A learned potential relaxed over 100 starts in a cell, in its voids and its bonds, and at each charge r²SCAN relaxed the lowest few and some others. The guest replaces no atom, so a slow reaction with the film could end lower. A charge has values only if r²SCAN leaves no loose electron, hole or spin in the film in at least half of the cells, though the film's own bonds may take up or give a pair of electrons. A level under 0 or over the gap lies in a band. Two of the film's atoms count as bonded up to 0.33 Å over their covalent radii's sum, unless both are Si, Ge, B or P and they share two or more N, O or C neighbours. A bond is listed as broken or made only if their distance also changes by over 0.5 Å, and a metal's contacts with metals, Si or Ge aren't listed.", "stablest_charge_at_mid-gap": {"r²SCAN": "0", "r²SCAN+rVV10": "0", "PBEsol": "0", "HSE06": "0", "DD-PBE0": "0"}, "its_mean_energy_of_solution_eV": {"from_its_crystal": {"r²SCAN": -3.15, "r²SCAN+rVV10": -3.23, "PBEsol": -2.65}, "from_the_free_atom": {"r²SCAN": -9.52, "r²SCAN+rVV10": -9.92, "PBEsol": -9.71, "HSE06": -9.02, "DD-PBE0": -9.02}}, "references'_moments_μB": {"the_free_atom": 2.0}, "mean_charge_levels_over_the_valence_edge_eV": {"r²SCAN": {"+4/+2": -0.23, "+2/0": 0.44}, "r²SCAN+rVV10": {"+4/+2": -0.25, "+2/0": 0.45}, "PBEsol": {"+4/+2": -0.24, "+2/0": 0.53}, "HSE06": {"+4/+2": 0.06, "+2/0": 0.8}, "DD-PBE0": {"+4/+2": 0.06, "+2/0": 0.79}}, "methods_agree_on": {"the_stablest_charge": true, "the_sign_from_its_crystal": true, "the_sign_from_the_free_atom": true}, "by_charge": {"0": {"mean_from_its_crystal_eV": {"r²SCAN": -3.15, "r²SCAN+rVV10": -3.23, "PBEsol": -2.65}, "mean_from_the_free_atom_eV": {"r²SCAN": -9.52, "r²SCAN+rVV10": -9.92, "PBEsol": -9.71, "HSE06": -9.02, "DD-PBE0": -9.02}, "r²SCAN_lowest_sites": {"cell 1": {"from_its_crystal_eV": -2.92, "film's_bonds_changed": {"broken": {"As–Se": 5, "Se–Se": 1}, "made": {"As–As": 1, "As–Se": 3}}, "neighbours_Å": "Se 2.52, Se 2.60, Se 2.64, Se 2.65, Se 2.85, As 3.02", "guest's_Bader_charge_e": 2.0, "cell's_moment_μB": 0, "atoms_within_3.6_Å_of_the_guest_xyz": "Se 2.22 -0.76 -0.90; Se -0.42 2.06 -1.53; Se -1.33 -1.89 -1.27; Se 0.35 1.69 2.01; Se -1.95 -0.89 1.88; As 1.21 -1.93 1.98"}, "cell 2": {"from_its_crystal_eV": -3.39, "film's_bonds_changed": {"broken": {"As–Se": 5, "Se–Se": 1}, "made": {"As–Se": 2, "As–As": 1}}, "neighbours_Å": "Se 2.50, Se 2.55, Se 2.63, Se 2.66, Se 2.79", "guest's_Bader_charge_e": 2.0, "cell's_moment_μB": 0, "atoms_within_3.6_Å_of_the_guest_xyz": "Se -1.14 1.02 -1.98; Se -1.51 0.26 2.03; Se -0.82 -2.45 -0.52; Se 1.26 2.25 0.63; Se 2.45 -0.70 -1.14"}}}, "+2": {"mean_from_its_crystal_eV": {"r²SCAN": -2.51, "r²SCAN+rVV10": -2.62, "PBEsol": -2.48}, "mean_from_the_free_atom_eV": {"r²SCAN": -8.87, "r²SCAN+rVV10": -9.31, "PBEsol": -9.54, "HSE06": -8.62, "DD-PBE0": -8.6}, "r²SCAN_lowest_sites": {"cell 1": {"from_its_crystal_eV": -2.05, "charge_correction_in_that_eV": 0.52, "film's_bonds_changed": {"broken": {"As–Se": 3}, "made": {"As–As": 1}}, "neighbours_Å": "Se 2.53, Se 2.63, Se 2.66, Se 2.89, Se 2.91, Se 2.92, Se 3.03", "guest's_Bader_charge_e": 2.02, "cell's_moment_μB": 0, "atoms_within_3.6_Å_of_the_guest_xyz": "Se 2.30 -0.70 -0.80; Se 0.40 2.56 -0.47; Se -1.55 0.35 -2.13; Se -2.47 -0.56 1.40; Se 0.66 -2.24 1.73; Se -1.15 -2.51 -0.95; Se 1.38 1.07 2.48; As -1.67 2.68 -1.64"}, "cell 2": {"from_its_crystal_eV": -2.97, "charge_correction_in_that_eV": 0.53, "film's_bonds_changed": {"broken": {"As–Se": 2, "Se–Se": 1}, "made": {"As–Se": 1}}, "neighbours_Å": "Se 2.59, Se 2.64, Se 2.72, Se 2.79, Se 2.91, Se 2.92, Se 2.97", "guest's_Bader_charge_e": 2.05, "cell's_moment_μB": 0, "atoms_within_3.6_Å_of_the_guest_xyz": "Se -2.19 1.03 0.91; Se 0.47 -1.69 1.97; Se 1.05 1.30 2.15; Se -1.54 -2.19 -0.79; Se 1.14 2.33 -1.32; Se 2.53 -1.02 -1.05; Se -0.97 0.34 -2.78; As -3.45 -0.84 0.15"}}}, "+4": {"mean_from_its_crystal_eV": {"r²SCAN": -0.52, "r²SCAN+rVV10": -0.62, "PBEsol": -0.77}, "mean_from_the_free_atom_eV": {"r²SCAN": -6.88, "r²SCAN+rVV10": -7.31, "PBEsol": -7.83, "HSE06": -6.73, "DD-PBE0": -6.71}, "r²SCAN_lowest_sites": {"cell 1": {"from_its_crystal_eV": -0.38, "charge_correction_in_that_eV": 1.58, "film's_bonds_changed": {"broken": {"As–Se": 2, "Se–Se": 1}, "made": {"As–Se": 1, "Se–Se": 1}}, "neighbours_Å": "Se 2.58, Se 2.59, Se 2.62, Se 2.80, Se 2.81, Se 2.83", "guest's_Bader_charge_e": 2.04, "cell's_moment_μB": 0, "atoms_within_3.6_Å_of_the_guest_xyz": "Se -0.78 1.17 -2.17; Se -0.12 2.32 1.16; Se 2.59 0.22 -0.26; Se 0.32 -1.98 -1.96; Se -2.36 0.05 1.54; Se 0.25 -2.46 1.38"}, "cell 2": {"from_its_crystal_eV": -0.66, "charge_correction_in_that_eV": 1.57, "film's_bonds_changed": {"broken": {"As–Se": 5, "Se–Se": 1}, "made": {"As–Se": 6, "Se–Se": 1}}, "neighbours_Å": "Se 2.56, Se 2.57, Se 2.72, Se 2.73, Se 2.77, Se 2.78", "guest's_Bader_charge_e": 2.08, "cell's_moment_μB": 0, "atoms_within_3.6_Å_of_the_guest_xyz": "Se 0.11 1.43 -2.13; Se 1.67 -1.93 -0.32; Se -0.09 -0.65 2.64; Se 2.06 1.61 0.80; Se -2.23 1.41 0.83; Se -2.01 -1.85 -0.50; As 3.39 -0.43 0.31; As -3.20 -0.76 1.38"}}}}, "charges_with_no_value": {"+1": "In r²SCAN much of the spin lies in the film, away from the guest, in most or all of the cells.", "+3": "In r²SCAN a hole lies in the film, or in a new bond between its anions, in most or all of the cells."}, "doubts": ["Some of these results are doubtful; see the notes after them."], "notes_on_the_results": {"doubts": ["No lower charge than the stablest was tried.", "At charge 0 in cell 2, the guest binds to or undoes a flaw of the cell's own (Se with 1 bonds, Se with 3 bonds), which may hold some of the charge, and may be rarer in a real film.", "At charge +2 in cell 1, the guest binds to or undoes a flaw of the cell's own (As with 4 bonds, Se with 3 bonds), which may hold some of the charge, and may be rarer in a real film.", "At charge +2 in cell 2, the guest binds to or undoes a flaw of the cell's own (Se with 1 bonds), which may hold some of the charge, and may be rarer in a real film.", "At charge +4 in cell 1, the guest binds to or undoes a flaw of the cell's own (As with 4 bonds), which may hold some of the charge, and may be rarer in a real film.", "At charge +4 in cell 2, the guest binds to or undoes a flaw of the cell's own (Se with 1 bonds, Se with 3 bonds), which may hold some of the charge, and may be rarer in a real film."]}, "run_times": ["the guest's starting places, by geometry alone, 2 runs: 9 to 11 s each on 4 vCPUs (AMD EPYC 9755).", "relaxations with a learned potential, and not DFT, 20 runs (106 atoms): 5 to 25 s each on one shared H100.", "relaxations at each charge, in r²SCAN at the searches' cutoff, in our DFT code, 2 runs (106 atoms): 194 to 231 s each on one H100.", "single points in r²SCAN, then r²SCAN+rVV10, then PBEsol, with the search for lower states, in our DFT code, 8 runs (105 to 106 atoms): 141 to 894 s each on 8 vCPUs (AMD EPYC, AMD EPYC 9755).", "single points in HSE06, then DD-PBE0, with the search for lower states, in our DFT code, 2 runs (105 atoms): 23 to 62 s each on one H200.", "single points in HSE06, then DD-PBE0, with the search for lower states, in our DFT code, 6 runs (106 atoms): 49 to 63 s each on one H100.", "relaxations of the film with the guest taken out, in r²SCAN at the searches' cutoff, in our DFT code, 2 runs (105 atoms): 810 to 1,268 s each on 4 vCPUs (AMD EPYC 9755).", "single points in r²SCAN, with the search for lower states, in our DFT code, 2 runs (105 atoms): 581 to 693 s each on 8 vCPUs (AMD EPYC 9755).", "relaxations at each charge, in r²SCAN at the searches' cutoff, in our DFT code (106 atoms): 474 s on 4 vCPUs (AMD EPYC 9755).", "the free atom in r²SCAN, in our DFT code (1 atoms): 132 s on 8 vCPUs (AMD EPYC).", "the free atom in r²SCAN+rVV10, in our DFT code (1 atoms): 177 s on 8 vCPUs (AMD EPYC).", "the free atom in PBEsol, in our DFT code (1 atoms): 54 s on 8 vCPUs (AMD EPYC).", "the free atom in HSE06, in our DFT code (1 atoms): 108 s on 8 vCPUs (AMD EPYC).", "the free atom in DD-PBE0, in our DFT code (1 atoms): 181 s on 8 vCPUs (AMD EPYC 9755).", "the guest's own crystal, relaxed in r²SCAN, in our DFT code (2 atoms): 23 s on 8 vCPUs (AMD EPYC).", "the guest's own crystal, relaxed in r²SCAN+rVV10, in our DFT code (2 atoms): 26 s on 8 vCPUs (AMD EPYC).", "the guest's own crystal, relaxed in PBEsol, in our DFT code (2 atoms): 13 s on 8 vCPUs (AMD EPYC)."]}